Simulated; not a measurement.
{"formula": "La2AsS", "space_group": "P4/mmm", "property": "optical response and colour of a metal", "method": {"name": "r²SCAN+rVV10", "program": "dft", "known_error": "In our tests on 21 metals, its reflectance near 633 nm missed the measured one by 4 percentage points in the median, but by 19 to 28 in copper, TiN and AuAl₂, and in an earlier test by 38 in VN."}, "notes": ["The spectrum is that of independent particles, without local fields or spin–orbit coupling. The free electrons' damping isn't calculated, but taken as 0.1 eV. The transitions between bands are smeared by 0.1 eV, and their lifetimes, which would smooth peaks and dips, are left out.", "A reflectance is a flat surface's at normal incidence, and the colour is that of its mirror reflection in daylight. They and ε are means over polarisations. The film is free-standing and has that mean ε, and the sunlight is AM1.5G. The sphere is far smaller than the wavelength, and a value for a range is a mean over photon energy.", "r²SCAN+rVV10 misplaces the f levels of La, so the transitions from or to them are unreliable.", "The lowest plasmon is taken as the first energy at which ε₁ rises through zero with an ε₂ under 2, or under 5 if that zero is sharp. The strongest peak of energy loss can lie far higher."], "caution": "Some of these results are doubtful; see the notes after them.", "structure": {"cell": {"a": 4.265, "c": 6.019}, "sites": [["La", "1a", 0, 0, 0], ["La", "1d", 0.5, 0.5, 0.5], ["As", "1b", 0, 0, 0.5], ["S", "1c", 0.5, 0.5, 0]], "relaxed_in": "r²SCAN+rVV10", "starting_structure": "a calculated one from the Alexandria database"}, "values": {"unscreened_plasma_energy_of_free_electrons_eV": 4.18, "polarisation_of_plasmon_and_onset": "none, as they are those of the mean ε", "lowest_plasmon_eV": 1.45, "interband_onset_eV": null, "width_of_clear_window_above_plasmon_eV": 0.09, "reflectance_percent": {"450 nm": 26, "550 nm": 24, "633 nm": 20, "650 nm": 19}, "permittivity_at_633_nm": {"ε1": 5.2, "ε2": 3.1}, "interband_ε2": {"0.5 eV": 8.7, "0.75 eV": 3.1, "1 eV": 1.1, "1.25 eV": 0.7, "1.5 eV": 0.91, "2 eV": 3.1, "3 eV": 5.0, "5 eV": 6.1}, "colour_CIELAB": {"L*": 55, "a*": -5, "b*": -4, "C*": 6}, "sunlight_absorbed_by_an_opaque_piece_percent": 60, "daylight_through_a_10_nm_film_percent": 63, "width_of_hyperbolic_range_eV": 0.0, "absorption_of_a_small_sphere_in_water_um2_per_um3": {"400 to 700 nm": 11, "700 to 1350 nm": 21}, "mean_interband_ε2_from_800_to_2500_nm": 2.3}, "ground_state": {"method": "r²SCAN+rVV10", "program": "dft", "energy_above_hull_meV_per_atom": 4, "magnetic_order": "none"}, "notes_on_the_results": {"notes": ["The free electrons' plasma energy is 4.18 eV (4.1 across c and 4.3 along c). With the transitions between bands, the lowest plasmon lies at 1.45 eV, where the mean ε₁ rises through zero and ε₂, with the free electrons' part, is 1.4. By axis, the lowest plasmons are: 1.43 eV across c and 1.49 eV along c.", "Up to 8 eV, the mean ε₂ of the transitions between bands has local peaks of 7.8 at 4.3 eV and 9.8 at 6.4 eV. It is already over 1 at 0.3 eV, the lowest energy that is looked at, so no onset is given. But it falls under 1 higher up. Counting only energies below 5 eV, it stays there longest from 1.04 eV, and that stretch ends at 1.55 eV. It stays under 1 from the plasmon up to 1.55 eV, which is a clear window of 0.09 eV, less than the transitions are smeared by.", "Between 0.5 and 5 eV, a small sphere of it in water absorbs with its most prominent peak at 1.27 eV, where its cross-section for each volume is 87 μm² per μm³ and ε is −3.3 + 1.4i for the polarisation that absorbs most. The sphere's plasmon needs ε₁ near −3.5 and a small ε₂.", "From 6.45 eV to 6.56 eV, ε₁ is negative for one polarisation and positive for another, and that is the widest of several such stretches. But to count as hyperbolic it has to be larger in size than ε₂ in both, and no such range is 0.05 eV wide. Within that stretch it comes nearest at 6.49 eV, where ε is 0.49 + 9.6i across c and −0.51 + 9.1i along c."]}, "run_times": {"this_property": ["r²SCAN+rVV10 single point with independent-particle optics (4 atoms, 490 k-points, 245-point k-mesh for the optics, 78 bands, k·p interpolation between the k-points): 20 s on 4 vCPUs (AMD EPYC)."]}}